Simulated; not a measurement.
{"formula": "CdTe", "space_group": "F-43m", "property": "point defect", "of": {"defect": "Cd on Te's site"}, "method": {"name": "HSE06 supercell at one k-point, with the atoms relaxed from where r²SCAN+rVV10 left them after a search in PBEsol, and corrected for its size, with r²SCAN+rVV10's changes of energy in a larger supercell of 128 atoms", "program": "VASP 6.6.1, with our DFT code for the band gap and the permittivities, and pydefect 0.10.1 for the correction", "known_error": "This sort of defect wasn't checked systematically, but donors' levels deeper than 0.1 eV were 0.3 eV from measured ones on average, and anion vacancies' 0.5 eV; those tests had no larger supercell and no relaxation in the hybrid."}, "notes": ["Charges from +2 to −4 were calculated, in a supercell of 54 atoms whose images lie 13.8 Å apart. There, at one mean-value k-point, away from Γ, VASP relaxed 19 defect structures with PBEsol, and then, with r²SCAN+rVV10, the best at each charge that the defect held. A relaxation stops, often at its first step in the second functional, once it is predicted to gain under 4 meV more in the first or 8 meV in the second, and that gain is counted. One that runs out of steps may have up to 50 meV left. The size correction (after Kumagai and Oba) uses a static permittivity of 10.5.", "Only the nearest neighbours are listed, so longer bonds may be left out.", "The remaining notes are on the crystal's structure and ground state.", "Without spin–orbit coupling, a narrow gap in r²SCAN+rVV10 of a compound of Sb, Te, Hg or Tl can be too wide as well as too narrow.", "With spin–orbit coupling a gap in r²SCAN+rVV10 is usually too narrow, so it needn't be nearer the real one than the gap without."], "caution": "Some of these results are doubtful; see the notes after them.", "structure": {"cell": {"a": 6.52}, "sites": [["Cd", "4a", 0, 0, 0], ["Te", "4c", 0.25, 0.25, 0.25]], "relaxed_in": "r²SCAN+rVV10", "starting_structure": "a measured one from the Crystallography Open Database"}, "values": {"host_band_gap_eV": 1.57, "stable_charges": [2, 1, 0], "transition_levels": [{"charges": "+2/+1", "above_valence_band_eV": 1.08, "below_conduction_band_eV": 0.49}, {"charges": "+1/0", "above_valence_band_eV": 1.12, "below_conduction_band_eV": 0.45}], "capture_of_a_carrier": {"charge_before": 1, "captures": "hole", "zero_phonon_line_eV": 1.08, "relaxation_energy_eV": 0.52, "mean_phonon_energy_meV": 11, "huang_rhys_factor": 47.4, "classical_barrier_to_nonradiative_capture_eV": 0.15, "emission_peak_if_radiative_eV": 0.56, "emission_width_at_300_K_eV": 0.39}}, "ground_state": {"method": "r²SCAN+rVV10", "program": "our DFT code", "energy_above_hull_meV_per_atom": 0, "magnetic_order": "none"}, "notes_on_the_results": {"notes": ["VASP then relaxed the perfect cell and eight of the defect's structures in HSE06, on the same lattice but without dispersion forces. The perfect cell's atoms hardly moved. The valence-band top is the perfect cell's highest level, moved by r²SCAN's step from its k-point to the true top, and the gap of 1.6 eV is HSE06's by our DFT code. These values leave out spin–orbit coupling, which narrows the ground state's gap by 0.26 eV.", "With r²SCAN+rVV10, VASP also relaxed the states that are stable or nearly so in a larger supercell, of 128 atoms whose images lie 18.4 Å apart, and corrected them likewise. That changed their energies by +0.03 eV at +2, +0.10 eV at +1, +0.03 eV at 0, −0.01 eV at −1 and +0.15 eV at −2. HSE06 wasn't run in that cell, and its energies at those charges are given the same changes.", "As the Fermi level rises through the gap, the defect's charge goes from +2 to +1, then 0. (+2/+1) lies 1.08 eV above the valence-band top and 0.49 eV below the conduction-band bottom. (+1/0) lies 1.12 eV above the valence-band top and 0.45 eV below the conduction-band bottom. No negative state was found to be stable in the gap (though the crossing (0/−1) lies only 0.19 eV inside the conduction band).", "Counting from the valence-band top, the study from r²SCAN+rVV10's energies, in the same gap, has (+2/0) at 0.87 eV.", "At a charge of 0, it has 4 Cd at 2.76 to 3.02 Å, where Te had 4 Cd at 2.82 Å, and lies 0.5 Å off the site, and one Cd atom has moved 1.2 Å off its site. At a charge of +1, with one unpaired electron and 62% of the atoms' spin on three Cd, it has 4 Cd at 2.86 to 3.31 Å, where Te had 4 Cd at 2.82 Å. At a charge of +2, it has 3 Cd at 3.04 to 3.12 Å and 1 Te at 3.70 Å, where Te had 4 Cd at 2.82 Å, and lies 1.2 Å off the site.", "At a charge of −2 it can rearrange, but the best such structure that was found misses being stable by 0.69 eV where it comes nearest: it has 4 Cd at 2.81 to 3.41 Å and 2 Te at 3.15 to 3.34 Å, where Te had 4 Cd at 2.82 Å, and lies 1.6 Å off the site, and 3 Cd atoms have moved 1.0 to 1.3 Å off their sites.", "The defect's own relaxation in HSE06 gained 0.01 eV at +2, 0.01 eV at +1, 0.02 eV at 0, 0.01 eV at −1, 0.03 eV at −2, 0.02 eV at −3 and 0.02 eV at −4.", "At a charge of +1 the defect can capture a hole from the valence-band top, which frees 1.08 eV. The atoms then move, by 15.7 amu^½ Å in mass-weighted distance, and give 0.52 eV to phonons, so the emission peaks at 0.56 eV. Of that relaxation, 0.08 eV is the correction for the cell's size, mostly for the ions' polarisation beyond it. The motion and its forces are only those within the cell. By the forces that set off that motion, the phonons' mean energy is 11 meV, and so the Huang–Rhys factor is 47. That makes the band 0.18 eV wide at half its height in the cold, and 0.39 eV at 300 K. The two states' parabolas cross 0.15 eV up, which is the classical barrier to capture without light. Any error in HSE06's gap passes into these energies. Stiff modes rule the phonons' mean energy, so the Huang–Rhys factor is a lower bound. In our one test, HSE06 put the emission of C in GaN 0.6 eV too low.", "The charge +1 is stable by only 0.02 eV, which is within this method's error, so it may not be stable at all."]}, "run_times": {"this_property": ["Our DFT code, r²SCAN single point, 2 runs (2 atoms): 2 s (5×5×5 k-mesh) and 3 s (8×8×8 k-mesh) on 4 vCPUs (Intel Xeon 6975P-C).", "Our DFT code, r²SCAN single point with band energies, 3 runs (2 atoms): from 3 s (7×7×7 k-mesh, bands at 4 k-points) to 5 s (5×5×5 k-mesh, bands at 2 k-points) on 4 vCPUs, summing to 12 s.", "Our DFT code, HSE06 single point (2 atoms, 6×6×6 k-mesh): 4 s on 16 vCPUs (AMD EPYC).", "Our DFT code, r²SCAN DFPT Γ-point phonons, permittivity and Born charges with their ground state (2 atoms, 7×7×7 k-mesh, 10×10×10 k-mesh for the density and further k-points of its own for the field's response): 36 s on 4 vCPUs (AMD EPYC).", "pydefect, finite-size charge corrections, 39 runs: 2 to 3 s each on 4 vCPUs, summing to 85 s.", "Its runs, timed or not, include those on the perfect crystal, and the semilocal search for the defect's structures."]}}